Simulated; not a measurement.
{"material": "amorphous Si₀.₇Ta₀.₃O₁.₃₁N₀.₅₆ on GaN", "family": "amorphous insulators on GaN and silicon carbide", "design": {"channel": "GaN", "host": "Si", "guest": "Ta", "share": 0.3, "nitrogen": 0.3}, "what": "one cell of amorphous Si₀.₇Ta₀.₃O₁.₃₁N₀.₅₆", "formula": "Ta12N22O53Si28", "method": "Quenched from the melt with the learned potential PET-MAD, which also gave the vibrations, and relaxed with its cell in r²SCAN (our DFT code). The gap with vibrations is from one snapshot, so its difference from the gap at rest is noisy. A gap is at Γ. It passes over one filled level for every 20 anions, and up to as many empty ones that are spread over fewer than ten atoms. The optical permittivity is from r²SCAN in VASP.", "check_against_measurements": {"summary": "Barriers for holes were compared with 18 photoemission values from three groups, mostly of simple oxides on GaN. A change of insulator within one group's values was 0.63 eV off, against 1.03 eV for predicting no change, but among the metal oxides alone it was hardly better than predicting no change. Barriers for electrons failed the same check (1.6 eV off, no better than no change), and oxynitrides, the interface's own dipole and the other properties are unchecked.", "properties": {"barrier for holes": {"bar": "missed, with an error in a change of 0.63 eV, where 0.5 was allowed and predicting no change gives 1.03", "least_change_taken_as_resolved": "0.65 eV"}}, "failed": {"barrier for electrons": "an error in a change of 1.63 eV, against a bar of 0.50 and 1.60 for predicting no change"}}, "known_limit": "Against 12 measured cases on GaN and SiC, ten of this method's conduction edges were within about 0.8 eV, as often high as low. MgO's was about 3 eV too low, and that of an oxide of Al and Ti 1.5 eV too high. So a change in the barrier for electrons between insulators was no better than predicting none.", "caveats": ["By our own rule, a cell is partly crystallised if its cations' strongest Bragg peak is over half a perfect crystal's. Glassy ones have 0.15 to 0.4 of it, and some lie between.", "The hybrid's gaps of these glasses can miss those of real films by about 2 eV either way. Silica's is 9.9 eV against a measured 8.9 (Afanas'ev and Stesmans, 2000), and MgO's barriers on GaN are 2.3 eV for holes and 0.1 for electrons, against a measured 1.2 and 2.8 (Supardan and colleagues, 2019)."], "quench_ps": 13.8, "partly_crystallised": false, "density_g_cm3": 4.146, "optical_permittivity_zz": 3.273, "gap_ev": {"r2scan": 3.702, "hse06": 4.644, "dielectric_dependent_pbe0": 5.882, "dielectric_dependent_pbe0_with_vibrations": 5.61}, "cations": {"Si": {"anions_around": 4.0, "median_bond_angstrom": 1.636}, "Ta": {"anions_around": 4.917, "median_bond_angstrom": 1.964}}, "largest_force_left_ev_angstrom": 0.053, "structure_from_learned_potential": {"lattice_angstrom": [[11.816, 0.0, 0.0], [0.0, 11.816, 0.0], [0.0, 0.0, 11.816]], "sites_fractional": [["N", 0.6632, 0.9861, 0.1632], ["O", 0.8641, 0.4189, 0.5887], ["O", 0.1118, 0.4834, 0.5716], ["N", 0.2084, 0.0362, 0.0179], ["Si", 0.014, 0.6139, 0.8427], ["Si", 0.6452, 0.8582, 0.7979], ["Si", 0.4503, 0.5229, 0.038], ["Si", 0.6492, 0.5905, 0.4048], ["N", 0.813, 0.9614, 0.0143], ["O", 0.7927, 0.1373, 0.8954], ["O", 0.9729, 0.4768, 0.061], ["Si", 0.1756, 0.3248, 0.1942], ["O", 0.3843, 0.8129, 0.6516], ["O", 0.6918, 0.688, 0.3171], ["Si", 0.7186, 0.4794, 0.8425], ["Ta", 0.8874, 0.0035, 0.8608], ["Si", 0.3564, 0.709, 0.7388], ["O", 0.0141, 0.9267, 0.9375], ["O", 0.694, 0.5617, 0.731], ["Si", 0.8547, 0.4211, 0.452], ["O", 0.1231, 0.1118, 0.533], ["Si", 0.9117, 0.4185, 0.7144], ["O", 0.8587, 0.1777, 0.1548], ["Si", 0.0651, 0.0314, 0.0126], ["O", 0.3721, 0.6106, 0.113], ["N", 0.6167, 0.2042, 0.0531], ["Si", 0.2605, 0.122, 0.5255], ["O", 0.8251, 0.832, 0.5291], ["O", 0.9434, 0.5487, 0.746], ["O", 0.0171, 0.709, 0.5734], ["N", 0.2221, 0.1815, 0.8113], ["O", 0.1585, 0.6208, 0.0519], ["O", 0.8505, 0.6223, 0.1645], ["Si", 0.8205, 0.7081, 0.2659], ["O", 0.0661, 0.7271, 0.7879], ["N", 0.2048, 0.823, 0.1631], ["N", 0.6139, 0.861, 0.659], ["O", 0.827, 0.8365, 0.2193], ["O", 0.8358, 0.0927, 0.5328], ["Si", 0.3321, 0.1372, 0.2717], ["Ta", 0.0536, 0.1748, 0.7824], ["Ta", 0.4759, 0.2411, 0.0984], ["O", 0.0061, 0.3199, 0.7317], ["Ta", 0.9879, 0.0314, 0.5139], ["N", 0.9472, 0.1127, 0.3591], ["O", 0.2893, 0.2434, 0.1924], ["O", 0.1721, 0.8579, 0.6376], ["N", 0.3422, 0.7567, 0.8765], ["Ta", 0.5944, 0.0366, 0.2938], ["O", 0.4623, 0.2959, 0.4245], ["Ta", 0.1145, 0.5054, 0.4052], ["Si", 0.4097, 0.8859, 0.9091], ["Ta", 0.4545, 0.4342, 0.4728], ["O", 0.5881, 0.9195, 0.406], ["N", 0.0269, 0.89, 0.4356], ["O", 0.3217, 0.0127, 0.5767], ["O", 0.7034, 0.128, 0.3555], ["O", 0.6647, 0.7341, 0.8539], ["Si", 0.6652, 0.6705, 0.9742], ["Si", 0.2713, 0.9451, 0.116], ["O", 0.389, 0.4879, 0.9196], ["Ta", 0.662, 0.8245, 0.5217], ["O", 0.0672, 0.2442, 0.2073], ["Si", 0.8789, 0.5753, 0.0387], ["O", 0.305, 0.4928, 0.5007], ["O", 0.5338, 0.5272, 0.3667], ["N", 0.2902, 0.414, 0.7197], ["O", 0.8134, 0.3885, 0.8072], ["Ta", 0.7539, 0.1151, 0.0495], ["O", 0.549, 0.6103, 0.0065], ["N", 0.0107, 0.1383, 0.9292], ["N", 0.4715, 0.1364, 0.2379], ["Si", 0.2903, 0.1005, 0.9148], ["Si", 0.751, 0.882, 0.1125], ["O", 0.5431, 0.9057, 0.8772], ["O", 0.2881, 0.1506, 0.3972], ["Si", 0.1212, 0.7332, 0.6628], ["O", 0.2955, 0.2312, 0.5969], ["N", 0.9689, 0.4623, 0.3829], ["O", 0.5965, 0.4188, 0.8591], ["O", 0.4749, 0.4057, 0.1052], ["Si", 0.2352, 0.5058, 0.6254], ["Si", 0.9441, 0.7784, 0.4785], ["Ta", 0.283, 0.7245, 0.0488], ["Si", 0.823, 0.1626, 0.4138], ["Si", 0.1046, 0.4978, 0.0212], ["Si", 0.2935, 0.8776, 0.5688], ["N", 0.2395, 0.6424, 0.6751], ["N", 0.3796, 0.8778, 0.05], ["N", 0.7555, 0.5543, 0.9637], ["O", 0.692, 0.7654, 0.0684], ["Si", 0.3008, 0.2693, 0.7271], ["O", 0.025, 0.0345, 0.1461], ["N", 0.9776, 0.0498, 0.709], ["Si", 0.9769, 0.1411, 0.2201], ["N", 0.2811, 0.84, 0.4331], ["N", 0.6192, 0.661, 0.5306], ["O", 0.945, 0.6614, 0.9521], ["O", 0.2819, 0.0169, 0.2327], ["N", 0.1343, 0.6586, 0.356], ["Si", 0.5853, 0.5843, 0.6504], ["O", 0.9022, 0.6988, 0.3748], ["O", 0.3811, 0.179, 0.9856], ["O", 0.1, 0.5119, 0.8842], ["O", 0.1761, 0.3939, 0.0746], ["Ta", 0.1633, 0.8111, 0.3352], ["O", 0.7453, 0.4988, 0.4214], ["O", 0.8114, 0.2958, 0.4193], ["Ta", 0.4532, 0.4257, 0.7815], ["O", 0.4318, 0.2681, 0.7778], ["O", 0.1938, 0.4089, 0.2988], ["O", 0.4723, 0.6256, 0.7313], ["O", 0.7686, 0.9195, 0.7958], ["O", 0.3536, 0.9979, 0.85], ["N", 0.5253, 0.4538, 0.6215]]}, "structure_after_r2scan": {"lattice_angstrom": [[12.145, 0.042, -0.069], [0.042, 11.851, 0.19], [-0.069, 0.19, 11.451]], "sites_fractional": [["N", 0.66, 0.9844, 0.1552], ["O", 0.8536, 0.4159, 0.5897], ["O", 0.1217, 0.4826, 0.5723], ["N", 0.2048, 0.0279, 0.0103], ["Si", 0.0086, 0.6122, 0.8376], ["Si", 0.643, 0.8534, 0.8023], ["Si", 0.4538, 0.5213, 0.0485], ["Si", 0.6517, 0.5922, 0.4006], ["N", 0.8192, 0.9699, 0.0216], ["O", 0.7917, 0.1373, 0.8862], ["O", 0.9779, 0.4812, 0.0704], ["Si", 0.1762, 0.3224, 0.1923], ["O", 0.3864, 0.8149, 0.6472], ["O", 0.6968, 0.6946, 0.3159], ["Si", 0.7183, 0.4775, 0.8499], ["Ta", 0.883, 0.0021, 0.8573], ["Si", 0.3612, 0.7087, 0.7369], ["O", 0.0088, 0.9249, 0.9367], ["O", 0.6922, 0.5605, 0.7339], ["Si", 0.852, 0.4208, 0.4484], ["O", 0.1179, 0.1172, 0.5426], ["Si", 0.9064, 0.4188, 0.717], ["O", 0.8633, 0.1821, 0.1435], ["Si", 0.0651, 0.0271, 0.0093], ["O", 0.3694, 0.6055, 0.1167], ["N", 0.6135, 0.2011, 0.0621], ["Si", 0.2516, 0.1262, 0.5273], ["O", 0.8283, 0.826, 0.5396], ["O", 0.9391, 0.5498, 0.7382], ["O", 0.0263, 0.7108, 0.5766], ["N", 0.2201, 0.1822, 0.8089], ["O", 0.1603, 0.6222, 0.0447], ["O", 0.8554, 0.6254, 0.1693], ["Si", 0.8246, 0.7103, 0.2703], ["O", 0.0706, 0.7235, 0.7919], ["N", 0.2047, 0.8202, 0.1608], ["N", 0.6179, 0.8568, 0.6576], ["O", 0.8313, 0.8402, 0.2241], ["O", 0.8324, 0.0876, 0.5276], ["Si", 0.3288, 0.1345, 0.2711], ["Ta", 0.0539, 0.1728, 0.7733], ["Ta", 0.4735, 0.2375, 0.099], ["O", 0.9994, 0.3191, 0.7309], ["Ta", 0.9854, 0.035, 0.5137], ["N", 0.9467, 0.1189, 0.3553], ["O", 0.2871, 0.2424, 0.1877], ["O", 0.177, 0.8606, 0.6466], ["N", 0.349, 0.7566, 0.8771], ["Ta", 0.597, 0.0399, 0.2884], ["O", 0.4512, 0.3051, 0.4228], ["Ta", 0.1104, 0.5034, 0.4028], ["Si", 0.4126, 0.8864, 0.9089], ["Ta", 0.4553, 0.4431, 0.4674], ["O", 0.5965, 0.9222, 0.4026], ["N", 0.0213, 0.8937, 0.4374], ["O", 0.3153, 0.0154, 0.5754], ["O", 0.7077, 0.1315, 0.3412], ["O", 0.6499, 0.726, 0.8587], ["Si", 0.6652, 0.6658, 0.9861], ["Si", 0.2717, 0.9408, 0.1151], ["O", 0.4025, 0.4918, 0.9213], ["Ta", 0.6697, 0.8212, 0.5202], ["O", 0.0693, 0.244, 0.1991], ["Si", 0.8802, 0.5745, 0.0429], ["O", 0.3124, 0.506, 0.4974], ["O", 0.5397, 0.5317, 0.3579], ["N", 0.2981, 0.4166, 0.7207], ["O", 0.8153, 0.3908, 0.8176], ["Ta", 0.7535, 0.1192, 0.0452], ["O", 0.5569, 0.6051, 0.0348], ["N", 0.0106, 0.1357, 0.9223], ["N", 0.4662, 0.1353, 0.2442], ["Si", 0.2896, 0.0966, 0.912], ["Si", 0.753, 0.8846, 0.1147], ["O", 0.5429, 0.906, 0.8776], ["O", 0.2727, 0.1528, 0.3929], ["Si", 0.1288, 0.7347, 0.6663], ["O", 0.2913, 0.2355, 0.594], ["N", 0.9682, 0.4622, 0.3864], ["O", 0.6004, 0.414, 0.8648], ["O", 0.4724, 0.4005, 0.1165], ["Si", 0.2427, 0.5111, 0.6234], ["Si", 0.9451, 0.7799, 0.4851], ["Ta", 0.2839, 0.7218, 0.0469], ["Si", 0.8224, 0.164, 0.4067], ["Si", 0.1037, 0.5005, 0.0212], ["Si", 0.2905, 0.8807, 0.5688], ["N", 0.2445, 0.6453, 0.6758], ["N", 0.3794, 0.8759, 0.0527], ["N", 0.7556, 0.5517, 0.9729], ["O", 0.7004, 0.7676, 0.0688], ["Si", 0.3009, 0.2727, 0.7273], ["O", 0.0283, 0.0348, 0.1468], ["N", 0.971, 0.0483, 0.7044], ["Si", 0.9789, 0.1446, 0.2125], ["N", 0.2702, 0.8414, 0.4321], ["N", 0.622, 0.6599, 0.5282], ["O", 0.9394, 0.6587, 0.947], ["O", 0.2836, 0.0149, 0.2307], ["N", 0.1267, 0.6597, 0.354], ["Si", 0.5851, 0.5837, 0.6507], ["O", 0.9029, 0.6977, 0.3837], ["O", 0.3795, 0.1691, 0.9881], ["O", 0.0916, 0.5086, 0.8805], ["O", 0.1777, 0.396, 0.0702], ["Ta", 0.1549, 0.8115, 0.3337], ["O", 0.7473, 0.5006, 0.4114], ["O", 0.8117, 0.2968, 0.4134], ["Ta", 0.4592, 0.4208, 0.7833], ["O", 0.4299, 0.2657, 0.7806], ["O", 0.1882, 0.4047, 0.3003], ["O", 0.4728, 0.6237, 0.7279], ["O", 0.7657, 0.9099, 0.8074], ["O", 0.355, 0.998, 0.8455], ["N", 0.5284, 0.4534, 0.6213]]}, "run_times": ["r²SCAN and HSE06 on the channel's crystal in our DFT code (4 atoms): 11 s on 16 vCPUs (Intel Xeon).", "melt, quench and vibrations of the glass with PET-MAD, 6 runs (115 atoms): 1,551 to 2,114 s each on 4 vCPUs (AMD EPYC).", "r²SCAN relaxation of the glass in our DFT code, 6 runs (115 atoms): 243 to 648 s each on 16 vCPUs (AMD EPYC, Intel Xeon).", "levels of the glass in our DFT code, once with HSE06 and twice with dielectric-dependent PBE0, 6 runs (115 atoms): 191 to 747 s each on 16 vCPUs (AMD EPYC, Intel Xeon).", "melt and quench of the insulator on the channel with PET-MAD, 10 runs (299 atoms): 1,146 to 1,755 s each on 16 vCPUs (AMD EPYC, Intel Xeon).", "r²SCAN relaxation of the stack in our DFT code, 10 runs (389 atoms): 468 to 1,079 s each on 16 vCPUs (AMD EPYC, Intel Xeon)."]}